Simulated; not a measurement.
{"series": "Responses to fields and strains: Fluorite oxides with 4 Sc on cation sites and 4 F on anion sites, in a cell of 32 formula units, stress-free", "what_changes": "the host", "about": "These values are gathered from the members' own records, and the series may have further members that aren't given here. A pair of members is compared in the methods that have both. The methods disagree on it if two put it in opposite orders, each by more than any stated margin, and it's otherwise too close to tell if one is within that margin. Signs are counted likewise. A percentage is null where the mean size is within the margin. Agreement between methods doesn't show that they're right.", "quantities": [{"quantity": "the polar phase's mean static permittivity", "methods_and_checks": ["DFT, for one domain at 0 K, from structures that the learned potential PET-MAD proposed. Each functional has its own relaxations. Against measurements, the static permittivity of stress-free cells in r²SCAN+rVV10 had errors of −31 to +145% (8 values) in HfO2 and its alloys and −11 to +27% (6 values) in ZrO2 and its alloys."], "members": [{"member": "HfO2", "r²SCAN+rVV10": 19.9, "r²SCAN": 20.5, "PBEsol": 21.2, "LDA": 20.0, "HSE06": 19.8}, {"member": "ZrO2", "r²SCAN+rVV10": 23.2, "r²SCAN": 23.9, "PBEsol": 24.6, "LDA": 22.9, "HSE06": 23.1}], "agreement": {"margin": 0.2, "all methods": {"on_each_member's_sign": {"agree": 2, "disagree": 0}, "on_each_pair's_order": {"agree": 1, "disagree": 0}}, "r²SCAN against r²SCAN+rVV10": {"on_each_member's_sign": {"agree": 2, "disagree": 0}, "on_each_pair's_order": {"agree": 1, "disagree": 0}, "mean_difference": 0.65, "mean_absolute_difference_as_percent_of_the_mean_size": 3.0, "mean_absolute_difference_in_changes_between_members_as_percent_of_their_mean_size": 3.0}, "PBEsol against r²SCAN+rVV10": {"on_each_member's_sign": {"agree": 2, "disagree": 0}, "on_each_pair's_order": {"agree": 1, "disagree": 0}, "mean_difference": 1.35, "mean_absolute_difference_as_percent_of_the_mean_size": 6.3, "mean_absolute_difference_in_changes_between_members_as_percent_of_their_mean_size": 3.0}, "LDA against r²SCAN+rVV10": {"on_each_member's_sign": {"agree": 2, "disagree": 0}, "on_each_pair's_order": {"agree": 1, "disagree": 0}, "mean_difference": -0.1, "mean_absolute_difference_as_percent_of_the_mean_size": 0.9, "mean_absolute_difference_in_changes_between_members_as_percent_of_their_mean_size": 12.1}, "HSE06 against r²SCAN+rVV10": {"on_each_member's_sign": {"agree": 2, "disagree": 0}, "on_each_pair's_order": {"agree": 1, "disagree": 0}, "mean_difference": -0.1, "mean_absolute_difference_as_percent_of_the_mean_size": 0.5, "mean_absolute_difference_in_changes_between_members_as_percent_of_their_mean_size": 0.0}}}, {"quantity": "the polar phase's e33, in C/m²", "methods_and_checks": ["DFT, for one domain at 0 K, from structures that the learned potential PET-MAD proposed. Each functional has its own relaxations. Signs are for an axis along the polarisation, as counted from the fluorite structure. This quantity wasn't checked against measurements in HfO2 or ZrO2."], "members": [{"member": "HfO2", "r²SCAN+rVV10": -1.18, "r²SCAN": -1.08, "PBEsol": -1.13, "LDA": -1.24, "HSE06": -1.11}, {"member": "ZrO2", "r²SCAN+rVV10": -1.33, "r²SCAN": -1.17, "PBEsol": -1.25, "LDA": -1.45, "HSE06": -1.13}], "agreement": {"margin": 0.015, "all methods": {"on_each_member's_sign": {"agree": 2, "disagree": 0}, "on_each_pair's_order": {"agree": 1, "disagree": 0}}, "r²SCAN against r²SCAN+rVV10": {"on_each_member's_sign": {"agree": 2, "disagree": 0}, "on_each_pair's_order": {"agree": 1, "disagree": 0}, "mean_difference": 0.13, "mean_absolute_difference_as_percent_of_the_mean_size": 10.4, "mean_absolute_difference_in_changes_between_members_as_percent_of_their_mean_size": 40.0}, "PBEsol against r²SCAN+rVV10": {"on_each_member's_sign": {"agree": 2, "disagree": 0}, "on_each_pair's_order": {"agree": 1, "disagree": 0}, "mean_difference": 0.065, "mean_absolute_difference_as_percent_of_the_mean_size": 5.2, "mean_absolute_difference_in_changes_between_members_as_percent_of_their_mean_size": 20.0}, "LDA against r²SCAN+rVV10": {"on_each_member's_sign": {"agree": 2, "disagree": 0}, "on_each_pair's_order": {"agree": 1, "disagree": 0}, "mean_difference": -0.09, "mean_absolute_difference_as_percent_of_the_mean_size": 7.2, "mean_absolute_difference_in_changes_between_members_as_percent_of_their_mean_size": 40.0}, "HSE06 against r²SCAN+rVV10": {"on_each_member's_sign": {"agree": 2, "disagree": 0}, "on_each_pair's_order": {"agree": 1, "disagree": 0}, "mean_difference": 0.135, "mean_absolute_difference_as_percent_of_the_mean_size": 10.8, "mean_absolute_difference_in_changes_between_members_as_percent_of_their_mean_size": 86.7}}}, {"quantity": "the polar phase's d33 with its plane clamped, in pm/V", "methods_and_checks": ["DFT, for one domain at 0 K, from structures that the learned potential PET-MAD proposed. Each functional has its own relaxations. Signs are for an axis along the polarisation, as counted from the fluorite structure. This quantity wasn't checked against measurements in HfO2 or ZrO2."], "members": [{"member": "HfO2", "r²SCAN+rVV10": -2.98, "r²SCAN": -2.72, "PBEsol": -2.98, "LDA": -3.15, "HSE06": -2.78}, {"member": "ZrO2", "r²SCAN+rVV10": -3.6, "r²SCAN": -3.17, "PBEsol": -3.5, "LDA": -3.91, "HSE06": -2.95}], "agreement": {"margin": 0.05, "all methods": {"on_each_member's_sign": {"agree": 2, "disagree": 0}, "on_each_pair's_order": {"agree": 1, "disagree": 0}}, "r²SCAN against r²SCAN+rVV10": {"on_each_member's_sign": {"agree": 2, "disagree": 0}, "on_each_pair's_order": {"agree": 1, "disagree": 0}, "mean_difference": 0.345, "mean_absolute_difference_as_percent_of_the_mean_size": 10.5, "mean_absolute_difference_in_changes_between_members_as_percent_of_their_mean_size": 27.4}, "PBEsol against r²SCAN+rVV10": {"on_each_member's_sign": {"agree": 2, "disagree": 0}, "on_each_pair's_order": {"agree": 1, "disagree": 0}, "mean_difference": 0.05, "mean_absolute_difference_as_percent_of_the_mean_size": 1.5, "mean_absolute_difference_in_changes_between_members_as_percent_of_their_mean_size": 16.1}, "LDA against r²SCAN+rVV10": {"on_each_member's_sign": {"agree": 2, "disagree": 0}, "on_each_pair's_order": {"agree": 1, "disagree": 0}, "mean_difference": -0.24, "mean_absolute_difference_as_percent_of_the_mean_size": 7.3, "mean_absolute_difference_in_changes_between_members_as_percent_of_their_mean_size": 22.6}, "HSE06 against r²SCAN+rVV10": {"on_each_member's_sign": {"agree": 2, "disagree": 0}, "on_each_pair's_order": {"agree": 1, "disagree": 0}, "mean_difference": 0.425, "mean_absolute_difference_as_percent_of_the_mean_size": 12.9, "mean_absolute_difference_in_changes_between_members_as_percent_of_their_mean_size": 72.6}}}, {"quantity": "the tetragonal phase's mean static permittivity", "methods_and_checks": ["DFT, for one domain at 0 K, from structures that the learned potential PET-MAD proposed. Each functional has its own relaxations. Against measurements, the static permittivity of stress-free cells in r²SCAN+rVV10 had errors of −31 to +145% (8 values) in HfO2 and its alloys and −11 to +27% (6 values) in ZrO2 and its alloys."], "members": [{"member": "HfO2", "note": "In every method the tetragonal cell has distorted with the cell's own period, and only 50 to 54% of the Hf and Zr that could have eight bonds keep them. That can halve its permittivity.", "r²SCAN+rVV10": 25.7, "r²SCAN": 26.0, "PBEsol": 26.9, "LDA": 26.0, "HSE06": 24.8}, {"member": "ZrO2", "note": "In r²SCAN, PBEsol and HSE06 the tetragonal cell has distorted with the cell's own period, and only 50 to 57% of the Hf and Zr that could have eight bonds keep them. That can halve its permittivity. The other methods are in a less distorted form.", "r²SCAN+rVV10": 48.8, "r²SCAN": 36.7, "PBEsol": 37.5, "LDA": 41.4, "HSE06": 32.7}], "agreement": {"margin": 0.3, "all methods": {"on_each_member's_sign": {"agree": 2, "disagree": 0}, "on_each_pair's_order": {"agree": 1, "disagree": 0}}, "r²SCAN against r²SCAN+rVV10": {"on_each_member's_sign": {"agree": 2, "disagree": 0}, "on_each_pair's_order": {"agree": 1, "disagree": 0}, "mean_difference": -5.9, "mean_absolute_difference_as_percent_of_the_mean_size": 16.6, "mean_absolute_difference_in_changes_between_members_as_percent_of_their_mean_size": 53.7}, "PBEsol against r²SCAN+rVV10": {"on_each_member's_sign": {"agree": 2, "disagree": 0}, "on_each_pair's_order": {"agree": 1, "disagree": 0}, "mean_difference": -5.05, "mean_absolute_difference_as_percent_of_the_mean_size": 16.8, "mean_absolute_difference_in_changes_between_members_as_percent_of_their_mean_size": 54.1}, "LDA against r²SCAN+rVV10": {"on_each_member's_sign": {"agree": 2, "disagree": 0}, "on_each_pair's_order": {"agree": 1, "disagree": 0}, "mean_difference": -3.55, "mean_absolute_difference_as_percent_of_the_mean_size": 10.3, "mean_absolute_difference_in_changes_between_members_as_percent_of_their_mean_size": 33.3}, "HSE06 against r²SCAN+rVV10": {"on_each_member's_sign": {"agree": 2, "disagree": 0}, "on_each_pair's_order": {"agree": 1, "disagree": 0}, "mean_difference": -8.5, "mean_absolute_difference_as_percent_of_the_mean_size": 22.8, "mean_absolute_difference_in_changes_between_members_as_percent_of_their_mean_size": 65.8}}}, {"quantity": "the monoclinic phase's mean static permittivity", "methods_and_checks": ["DFT, for one domain at 0 K, from structures that the learned potential PET-MAD proposed. Each functional has its own relaxations. Against measurements, the static permittivity of stress-free cells in r²SCAN+rVV10 had errors of −31 to +145% (8 values) in HfO2 and its alloys and −11 to +27% (6 values) in ZrO2 and its alloys."], "members": [{"member": "HfO2", "r²SCAN+rVV10": 16.5, "r²SCAN": 16.9, "PBEsol": 17.5, "LDA": 16.6, "HSE06": 16.3}, {"member": "ZrO2", "r²SCAN+rVV10": 18.6, "r²SCAN": 19.0, "PBEsol": 19.5, "LDA": 18.3, "HSE06": 18.3}], "agreement": {"margin": 0.2, "all methods": {"on_each_member's_sign": {"agree": 2, "disagree": 0}, "on_each_pair's_order": {"agree": 1, "disagree": 0}}, "r²SCAN against r²SCAN+rVV10": {"on_each_member's_sign": {"agree": 2, "disagree": 0}, "on_each_pair's_order": {"agree": 1, "disagree": 0}, "mean_difference": 0.4, "mean_absolute_difference_as_percent_of_the_mean_size": 2.3, "mean_absolute_difference_in_changes_between_members_as_percent_of_their_mean_size": 0.0}, "PBEsol against r²SCAN+rVV10": {"on_each_member's_sign": {"agree": 2, "disagree": 0}, "on_each_pair's_order": {"agree": 1, "disagree": 0}, "mean_difference": 0.95, "mean_absolute_difference_as_percent_of_the_mean_size": 5.4, "mean_absolute_difference_in_changes_between_members_as_percent_of_their_mean_size": 4.8}, "LDA against r²SCAN+rVV10": {"on_each_member's_sign": {"agree": 2, "disagree": 0}, "on_each_pair's_order": {"agree": 1, "disagree": 0}, "mean_difference": -0.1, "mean_absolute_difference_as_percent_of_the_mean_size": 1.1, "mean_absolute_difference_in_changes_between_members_as_percent_of_their_mean_size": 19.0}, "HSE06 against r²SCAN+rVV10": {"on_each_member's_sign": {"agree": 2, "disagree": 0}, "on_each_pair's_order": {"agree": 1, "disagree": 0}, "mean_difference": -0.25, "mean_absolute_difference_as_percent_of_the_mean_size": 1.4, "mean_absolute_difference_in_changes_between_members_as_percent_of_their_mean_size": 4.8}}}]}